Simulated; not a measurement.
{"formula": "Mn4FeGa", "space_group": "C2/m", "property": "Bader charges", "method": {"name": "r²SCAN, with Bader's analysis of the density", "program": "our DFT code", "known_error": "In our tests on over 100 crystals, our DFT code's and VASP's mean charges of an element differed by 0.01 e in the median, and by about 0.3 e at most, in perchlorates, where our DFT code's match a calculation with all the electrons."}, "notes": ["A Bader charge is not an oxidation state: in a salt it's usually smaller, and in an alloy it also counts how the atoms share the space.", "Our own script averages the atoms' charges, and gives any maximum of the density on a bond between two like atoms of a non-metal or metalloid to those atoms.", "Electrons between the atoms, as in an electride, count as an atom's unless the density has a maximum there.", "The remaining notes are on the crystal's structure and ground state.", "r²SCAN puts the magnetic metals Cr, Fe and Co too low in energy beside many of their compounds, so one that has been made can seem unstable, most of all where that element is among its competing phases.", "r²SCAN can give a metal moments that are too large, or that the real one lacks, and can choose the wrong order.", "r²SCAN's large moments on Mn made several metals' volumes over 5% too large in our tests."], "caution": "The crystal's structure or ground state is in some doubt; see the notes after the results.", "values": {"mean_charges_e": {"Mn": 0.19, "Fe": -0.33, "Ga": -0.43}, "mean_basin_volumes_Å3": {"Mn": 12.7, "Fe": 13.4, "Ga": 15.5}}, "structure": {"cell": {"a": 9.092, "b": 3.158, "c": 5.88, "beta": 108.75}, "sites": [["Mn", "4i", 0.3341, 0, 0.1586], ["Mn", "4i", 0.3351, 0, 0.6772], ["Fe", "2a", 0, 0, 0], ["Ga", "2c", 0, 0, 0.5]], "relaxed_in": "r²SCAN", "starting_structure": "a calculated one from the Alexandria database"}, "ground_state": {"method": "r²SCAN", "program": "our DFT code", "energy_above_hull_meV_per_atom": 4, "magnetic_order": "antiferromagnetic"}, "notes_on_the_results": {"notes": ["The remaining notes are on the crystal's structure and ground state.", "The crystal's relaxation moved far from the starting structure."]}, "run_times": {"this_property": ["Our DFT code, r²SCAN single point with Bader charges (12 atoms, 540 k-points, spin-polarised): 34 s on 16 vCPUs (AMD EPYC)."]}}